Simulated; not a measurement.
{"formula": "MoTe2", "space_group": "P-6m2", "property": "large polarons", "method": {"name": "r²SCAN+rVV10, by Fröhlich's model and Feynman's solution of it, from the band masses, the Born charges and the vibrations at Γ, with the response to a field in r²SCAN", "program": "dft", "known_error": "In our tests on six simple semiconductors and halides, the electrons' coupling lay within 20% of the value that follows from measurements in five (listed by Devreese, arXiv:cond-mat/0004497) and was half of it in CuCl (whose measured phonon we took from memory), and holes, edges of d or f bands and compounds of Pb, Bi or Po weren't tested."}, "notes": ["Spin–orbit coupling is left out. Where an edge is made of the levels of Te, other than s levels, it can change that carrier's mass severalfold, and the other values change with the mass.", "Masses are in electron masses, at the polar phonons' energy from each band edge, and α is the Fröhlich coupling. The model leaves out short-range forces, which can trap a carrier whatever its α.", "Here k is in the reciprocal vectors of the cell that is given.", "The remaining notes are on the crystal's structure and ground state.", "Without spin–orbit coupling, a narrow gap in r²SCAN+rVV10 of a compound of Sb, Te, Hg or Tl can be too wide as well as too narrow.", "With spin–orbit coupling a gap in r²SCAN+rVV10 is usually too narrow, so it needn't be nearer the real one than the gap without."], "caution": "Some of these results are doubtful; see the notes after them.", "structure": {"cell": {"a": 3.537, "c": 7.83}, "sites": [["Mo", "1a", 0, 0, 0], ["Te", "2h", "1/3", "2/3", 0.2294]], "relaxed_in": "r²SCAN+rVV10", "starting_structure": "a calculated one from the Alexandria database"}, "values": {"electron_frohlich_coupling": null, "electron_polaron_binding_meV": null, "electron_polaron_mass_m_e": null, "hole_frohlich_coupling": 0.106, "hole_polaron_binding_meV": 3.3, "hole_polaron_mass_m_e": 0.91, "mean_longitudinal_polar_phonon_meV": 31}, "ground_state": {"method": "r²SCAN+rVV10", "program": "dft", "energy_above_hull_meV_per_atom": 34, "magnetic_order": "none"}, "notes_on_the_results": {"notes": ["ε∞ is 13.01 and ε₀ is 14.0, and 1/ε∞ − 1/ε₀, as a mean over directions, is 0.00505. The longitudinal polar modes that screen most lie at about 31 meV.", "Electrons, at a point near k = (0.2, 0.19, 0): the conductivity mass is 0.61, and α uses ⟨√m⟩² = 0.64. Summed over the polar modes, α is 0.08, and with a mean phonon of 31 meV the length √(ħ/2mω) is 13.9 Å. The polaron is bound by 2.6 meV, and its mass is 0.62. None of these numbers for the electrons counts as a value, since in r²SCAN+rVV10 another valley at K, or a flat stretch of the band, lies within 0.05 eV of their edge, and the model leaves that out.", "Holes, at H: the conductivity mass is 0.89, and α uses ⟨√m⟩² = 1.0. Summed over the polar modes, α is 0.11, and with a mean phonon of 31 meV the length √(ħ/2mω) is 11.1 Å. The polaron is bound by 3.3 meV, and its mass is 0.91. With the band's anisotropy, the coupling is taken to add to the polaron's mass as α = 0.12 would in a round band. By direction and band, the masses run from about 0.65 to 3.4 or more, so one mass stands for them only roughly.", "In this method a strain lowers the structure's energy, so it is mechanically unstable, and these values are for it undistorted.", "With so narrow a calculated gap, ε∞ and a light band's mass can be far off, and the polarons' values with them.", "The remaining notes are on the crystal's structure and ground state.", "The crystal lies 34 meV per atom above another structure of this formula, a measured one (COD 9009147) in space group P6_3/mmc."]}, "run_times": {"this_property": ["r²SCAN+rVV10 finite-difference Γ-point phonons with their ground state (3 atoms, 324 k-points): 64 s on 4 vCPUs (AMD EPYC).", "r²SCAN DFPT permittivity and Born charges with their ground state (3 atoms, 324 k-points, further k-points of its own for the field's response): 28 s on 4 vCPUs (AMD EPYC).", "r²SCAN+rVV10 single point with band energies, 8 runs (3 atoms, 147 k-points): from 4 s (bands at 1 k-point) to 7 s (bands at 197 k-points) on 4 vCPUs (AMD EPYC), summing to 39 s.", "Together these used 8.7 vCPU-minutes."]}}